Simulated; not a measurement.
{"formula": "Ca3Pd4Sn7", "space_group": "C2/m", "property": "plasma frequency and Fermi velocity", "method": {"name": "r²SCAN", "program": "The DFT code and BoltzTraP2 26.3.1", "known_error": "In our tests on 28 metals, its plasma frequencies missed the measured ones by 13% in the median and were mostly too high, most of all in the magnets Fe and FeSn, at 1.7 and 2.6 times the measured."}, "notes": ["BoltzTraP2 interpolated the bands from 3989 irreducible k-points. The sums over the Fermi surface are at 300 K, without spin–orbit coupling. The plasma frequency is Drude's, unscreened. All electrons are taken to have one mean free path λ, which isn't calculated. Correlations that make electrons heavier are left out."], "values": {"plasma_frequency_eV": 3.87, "rms_fermi_velocity_1e5_m_per_s": 5.62, "resistivity_times_mean_free_path_1e-16_ohm_m2": 19.6, "lowest_plasma_frequency_eV": 3.33, "highest_plasma_frequency_eV": 4.48, "resistivity_times_mean_free_path_along_best_axis_1e-16_ohm_m2": 14.8, "resistivity_times_mean_free_path_along_worst_axis_1e-16_ohm_m2": 27.7}, "structure": {"cell": {"a": 16.943, "b": 4.502, "c": 10.153, "beta": 124.17}, "sites": [["Ca", "2a", 0, 0, 0], ["Ca", "4i", 0.3161, 0, 0.3125], ["Pd", "4i", 0.1247, 0, 0.8493], ["Pd", "4i", 0.3428, 0, 0.7209], ["Sn", "2c", 0, 0, 0.5], ["Sn", "4i", 0.1664, 0, 0.431], ["Sn", "4i", 0.3145, 0, 0.9542], ["Sn", "4i", 0.4963, 0, 0.2683]], "relaxed_in": "r²SCAN", "starting_structure": "a calculated one from the Alexandria database"}, "ground_state": {"method": "r²SCAN", "program": "dft", "energy_above_hull_meV_per_atom": 48, "magnetic_order": "none"}, "notes_on_the_results": {"notes": ["The plasma frequency is 4.48 eV along b, 3.71 at 5° from the normal to the bc plane and 3.33 at 5° from c, with a root mean square of 3.87. On their own k-mesh, these sums have 0.42 states per eV and atom at the Fermi level.", "The resistivity times λ is 14.8 × 10⁻¹⁶ Ω m² along b, 20.5 at 10° from the normal to the bc plane and 27.7 at 10° from c, with a harmonic mean of 19.6."]}, "run_times": {"this_property": ["r²SCAN single point with band energies, 13 runs (14 atoms, 135 k-points): from 17 s (bands at 72 k-points) to 67 s (bands at 997 k-points) on 16 vCPUs, summing to 10 min.", "BoltzTraP2, band interpolation and Boltzmann transport, 4 runs (14 atoms, 7 bands): from 3 s (72 irreducible k-points) to 10 s (1,397 irreducible k-points) on 4 vCPUs (Intel Xeon), summing to 22 s.", "BoltzTraP2, band interpolation and Boltzmann transport (14 atoms, 7 bands, 3,989 irreducible k-points): 77 s on 32 vCPUs (AMD EPYC).", "Together these used 3.4 vCPU-hours."]}}